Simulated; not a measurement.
{"formula": "Zr3Co2Ga3", "space_group": "Cmcm", "property": "magnetic ground state among collinear orders", "method": {"name": "r²SCAN", "program": "dft", "known_error": "On metals of V to Ni other than oxides and halides in our tests, it told rightly whether a magnet has a net moment or is an antiferromagnet in 82 of 96, made strong magnets' net moments 14% too large on average, and gave moments to 13 of 22 that have no magnetic order. Its competing phases and elements may have used any of our builds. Put on one zero, their energies agreed within 0.13 meV per atom in nine of ten, but about one magnetic run in fifty ended in another state."}, "notes": ["The moments are spins alone, and a site's is that within a sphere whose radius is about 0.4 of its atom's shortest bond.", "A label such as Zr2 counts that element's sites, in the structure's order.", "r²SCAN puts the magnetic metals Cr, Fe and Co too low in energy beside many of their compounds, so one that has been made can seem unstable, most of all where that element is among its competing phases.", "Plain r²SCAN's moments in the antiferromagnetic metals that we tested were about right where the measured ones are large, but 1 to 2 μB too high where those are about 2 μB or less. Plain r²SCAN also gives moments, small or large, to many metals that have no magnetic order."], "caution": "Some of these results are doubtful; see the notes after them.", "values": {"magnetic_order": "antiferromagnetic", "kind_of_order_is_decided_in_this_method": true, "net_moment_μB_per_formula_unit": 0.0, "site_moments_μB": {"Zr2": [0.09, -0.09], "Co": [1.1, -1.1]}, "list_of_orders": [{"order": "the ground state's order (spins opposed in half of the Co–Co pairs at 3.71 Å, all at 3.79 Å and none at 5.02 Å)", "energy_meV_per_magnetic_atom": -54}, {"order": "spins opposed in half of the Co–Co pairs at 3.71 Å, all at 3.79 Å and all at 5.02 Å", "energy_meV_per_magnetic_atom": -39}, {"order": "spins opposed in all of the Co–Co pairs at 3.71 Å, all at 3.79 Å and all at 5.02 Å", "energy_meV_per_magnetic_atom": -32}, {"order": "spins opposed in none of the Co–Co pairs at 3.71 Å, none at 3.79 Å and all at 5.02 Å (0.8 μB on Co)", "energy_meV_per_magnetic_atom": -5.1}, {"order": "parallel spins (0.3 μB on Co)", "energy_meV_per_magnetic_atom": 0}]}, "structure": {"cell": {"a": 3.995, "b": 9.874, "c": 13.559}, "sites": [["Zr", "4c", 0, 0.1507, 0.25], ["Zr", "8f", 0, 0.4261, 0.1121], ["Co", "8f", 0, 0.2961, 0.6104], ["Ga", "4c", 0, 0.8596, 0.25], ["Ga", "8f", 0, 0.1292, 0.0347]], "relaxed_in": "r²SCAN", "starting_structure": "a calculated one from the Alexandria database"}, "ground_state": {"method": "r²SCAN", "program": "dft", "energy_above_hull_meV_per_atom": 72}, "notes_on_the_results": {"notes": ["By their coarse meshes of k-points, the list's energies can be several meV off.", "Spins are opposed in half of the Co–Co pairs at 3.71 Å and in all at 3.79 Å.", "This is the lowest state found from 22 collinear starts. The list's distances and energies, per Co, are from rougher runs with fewer k-points, on one structure close to the final one. With the two compared states relaxed and with the full k-points, this state lies 42 meV per Co below the state without moments. The list leaves out further states, from −2.0 up.", "In its magnetic order, a distortion strains the crystal by up to 0.2% and shifts atoms by up to 0.02 Å, which is averaged out in the structure that is given."]}}